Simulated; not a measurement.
{"formula": "MgPuI6", "space_group": "P-31m", "property": "electric field gradients and quadrupole couplings", "method": {"name": "r²SCAN+rVV10", "program": "dft", "known_error": "In our tests on 74 crystals, none a known magnet or with a U, 83 quadrupole couplings lay typically 10% from the measured ones, but small ones can be far off, and in four salts with nearly degenerate d orbitals Fe's Mössbauer splittings were mostly 1.6 to 3 times too large."}, "notes": ["The gradients are for atoms at rest. Vzz is the tensor's principal value of largest size. A coupling is the size of eQVzz/h, for the isotope's tabulated quadrupole moment Q (Stone, IAEA, INDC(NDS)-0833, 2021).", "Spin–orbit coupling is left out, which can move the gradients at and beside Pu and I. In our tests it moved some heavy elements' by next to nothing, and Bi's in Bi₂Se₃ by over half.", "The gradients are those of the magnetic state, whose order, uneven filling of the orbitals or slight distortion can give a site a gradient or an asymmetry that the structure's symmetry forbids. Where it makes a site's atoms differ, the largest is given. An NQR line leaves out the hyperfine field of that order, which would split it.", "The remaining notes are on the crystal's structure and ground state.", "A partly filled 5f shell has several states in r²SCAN, and a calculation can end in one that is up to 0.1 eV per atom above the lowest, with another gap and another ranking of the magnetic orders.", "r²SCAN puts the filled 5f levels of plutonium too high and the empty ones too low, so the real gap may be much wider than r²SCAN's, as it was by 1.5 to 2 eV in our tests of three dioxides.", "The ground state's two gaps alone don't show whether spin–orbit coupling has inverted the bands.", "r²SCAN+rVV10 can choose the wrong magnetic order, or give one to a crystal that really has none."], "caution": "Some of these results are doubtful; see the notes after them.", "values": {"sites": {"Mg": {"Vzz_1e21_V_per_m2": -0.33, "asymmetry": 0.0, "isotope": "25Mg", "quadrupole_coupling_size_MHz": 1.61, "highest_NQR_line_MHz": 0.484}, "Pu": {"Vzz_1e21_V_per_m2": null}, "I": {"Vzz_1e21_V_per_m2": -21.9, "asymmetry": 0.83, "Vzz_axis": "at right angles to c", "isotope": "127I", "quadrupole_coupling_size_MHz": 364, "highest_NQR_line_MHz": 99.0}}}, "structure": {"cell": {"a": 7.189, "c": 7.316}, "sites": [["Mg", "1a", 0, 0, 0], ["Pu", "1b", 0, 0, 0.5], ["I", "6k", 0.3237, 0, 0.2402]], "relaxed_in": "r²SCAN+rVV10", "starting_structure": "a calculated one from the Alexandria database"}, "ground_state": {"method": "r²SCAN+rVV10", "program": "dft", "energy_above_hull_meV_per_atom": 50, "magnetic_order": "antiferromagnetic"}, "notes_on_the_results": {"notes": ["In 10²¹ V/m², Vzz comes out as −29.5 (asymmetry 0.01) at Pu. That isn't given as a value, since the f shell may be partly filled, and this calculation can't be relied on for which of its orbitals are filled.", "By Löwdin's projections, I's p orbital along the axis of Vzz holds 1.84 electrons, and the two across it 1.72 each on average. These counts move charge from anions to cations, so they compare only between sites with like neighbours, and to about 0.03 electron. In our tests an imbalance of under 0.2 electron followed the gradient poorly.", "Where the asymmetry is near 1, Vzz's sign and axis say little.", "The remaining notes are on the crystal's structure and ground state.", "The crystal's relaxation began in space group C2/m with 8 atoms in the primitive cell, and ended within 0.03 Å of the higher symmetry of space group P-31m.", "The ground state's moments on plutonium are the spins alone, without the orbital moments that spin–orbit coupling brings. The real moments on plutonium, and their order, may be quite different, or they may vanish.", "Relaxing the crystal in its magnetic order failed or led to another order, so its structure is not its own minimum."]}, "run_times": {"this_property": ["r²SCAN+rVV10 single point with electric field gradients (16 atoms, 72 k-points, spin-polarised): 13 min on 16 vCPUs (Intel Xeon).", "r²SCAN+rVV10 single point (16 atoms, 72 k-points, spin-polarised): 8.8 min on 16 vCPUs (Intel Xeon).", "Together these used 5.7 vCPU-hours."]}}